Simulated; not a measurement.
{"formula": "AlP", "space_group": "F-43m", "property": "the optical frequencies, with the atoms that move in each", "method": {"name": "lattice dynamics at Γ, starting from the crystal as relaxed in vdW-DF2", "program": "VASP 6.6.1", "run_in": "vdW-DF2", "as_run": ["VASP calculated the vibrations at Γ from displacements in vdW-DF2, for the relaxed crystal."], "in_general": "The harmonic frequencies at the zone centre of the primitive cell are calculated in the ground state's own method and magnetic order, for a metal or an insulator. They leave out the longitudinal shift, anharmonicity and the rest of the zone, so they can't show that a crystal is stable. Against 15 or more crystals' measurements, r²SCAN's and HSE06's highest frequency was typically 2 or 3% off, more if soft. Our DFT code gives the force constants, or VASP the forces on displaced atoms, from which our own scripts take them. The scripts impose the crystal's symmetry and the acoustic sum rule, and find the modes."}, "notes": ["VASP calculated the vibrations at Γ from displacements in vdW-DF2, for the relaxed crystal."], "structure": {"cell": {"a": 5.568}, "sites": [["Al", "4a", 0, 0, 0], ["P", "4c", 0.25, 0.25, 0.25]], "relaxed_in": "vdW-DF2", "starting_structure": "a measured one from the Crystallography Open Database"}, "values": {"lowest_optical_vibration_at_Γ_in_cm⁻¹": 414, "highest_vibration_at_Γ_without_the_longitudinal_shift_in_cm⁻¹": 414}, "notes_on_the_results": {"notes": ["Optical vibrations at Γ in cm⁻¹: 414 (×3). Its kinetic energy is 53% Al and 47% P. In a polar crystal these are the transverse frequencies.", "Each element's frequency in cm⁻¹, if one of its atoms moved in every primitive cell, all in step, with the other atoms held, as a root mean square over sites and directions: Al 302 and P 282. That leaves out the forces between an atom and its own copies, the nearest 3.9 Å away, so an atom that moved alone could be far faster. The root mean square of all the frequencies at Γ, with the three acoustic ones as zero, is 292 cm⁻¹."]}, "run_times": {"this_calculation": ["VASP, vdW-DF2 forces in one displaced cell for Γ phonons, 2 runs (2 atoms, 7×7×7 k-mesh): 12 to 15 s each on 16 vCPUs."]}}